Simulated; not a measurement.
{"formula": "Mn3O5F", "space_group": "C2/m", "property": "orbital make-up of the electronic states", "method": {"name": "r²SCAN+U (U = 1.7 eV on Mn), with Löwdin's projections of the states", "program": "our DFT code", "known_error": "In our tests on eleven compounds of Cr to Ni, VASP's U, which acts on other orbitals than our DFT code's, gave the d states 1 to 9 points more of the valence edge, in one made the lowest empty state another band's, and moved the d states' centre up by up to 0.4 eV and the anion's p down by up to 0.6 in the five where those were compared, while another choice of orbitals often changes a share by 10 to 60% of itself."}, "notes": ["Our DFT code projects the states on free atoms' orbitals, made orthogonal by Löwdin's method, and our own script averages over energy, so counts and shares are approximate.", "A shell's centre is the mean energy of the middle 80% of its filled states, over all its element's atoms, and its marks are the means around their 10% and 90% points. Its count includes its share of the bonds, so a formally empty shell has one too.", "What a shell has below the lowest energy that is counted, as in the 2s bands of N, O and F, is left out, so its count can be short.", "Energies are from the Fermi level, and states are counted down to −12 eV. A shell may have gaps between its marks, so its centre is a mean and needn't be a level. Weight in a distant band can pull a mark far out, and the centre too.", "The U lowers the filled states of the shell that it acts on and raises the empty ones, so these figures depend on its size.", "Densities of states are of both spins, and are converged to about 5%, except beside narrow peaks and in dips. Those at the Fermi level are averaged over about 0.1 eV, so beside a steep edge they take in its tail.", "The rest of the states lies in shells that aren't named, such as most elements' outer s, or in no orbital, as between the atoms. Most metals' empty p shells aren't projected on, so their neighbours' counts and shares take in part of that weight.", "The remaining notes are on the crystal's structure and ground state.", "r²SCAN+U can choose the wrong magnetic order, or give one to a crystal that really has none."], "caution": "The crystal's structure or ground state is in some doubt; see the notes after the results.", "structure": {"cell": {"a": 8.751, "b": 6.22, "c": 7.041, "beta": 112.95}, "sites": [["Mn", "2a", 0, 0, 0], ["Mn", "2c", 0, 0, 0.5], ["Mn", "4i", 0.3308, 0, 0.3442], ["Mn", "4i", 0.3427, 0, 0.8215], ["O", "4g", 0, 0.3064, 0], ["O", "4i", 0.1042, 0, 0.2987], ["O", "4i", 0.439, 0, 0.6293], ["O", "8j", 0.1679, 0.1939, 0.6699], ["F", "4i", 0.2493, 0, 0.0392]], "relaxed_in": "r²SCAN+U (U = 1.7 eV on Mn)", "starting_structure": "a calculated one from the Materials Project"}, "values": {"filled_shells": {"Mn 3d": {"electrons_per_atom": 4.8, "centre_eV": -4.79, "lower_mark_eV": -7.1, "upper_mark_eV": -1.9}, "O 2p": {"electrons_per_atom": 5.0, "centre_eV": -3.93, "lower_mark_eV": -6.7, "upper_mark_eV": -1.5}, "F 2p": {"electrons_per_atom": 5.6, "centre_eV": -6.13, "lower_mark_eV": -7.8, "upper_mark_eV": -3.6}}, "states_at_the_fermi_level_per_eV_per_atom": 0.14, "mean_states_per_eV_per_atom_in_ranges_from_the_fermi_level": {"−1.5 to 0 eV": 0.28, "−0.3 to 0 eV": 0.12, "0 to 0.3 eV": 0.17, "0 to 1.5 eV": 0.19}, "shares_at_the_fermi_level_percent": {"Mn 3d": 59, "O 2p": 27, "F 2p": 5, "the rest": 9}, "states_at_the_fermi_level_per_eV_per_atom_of_its_element": {"Mn 3d": 0.25, "O 2p": 0.071, "F 2p": 0.061}}, "ground_state": {"method": "r²SCAN+U", "program": "our DFT code", "energy_above_hull_meV_per_atom": 40, "magnetic_order": "ferromagnetic", "kind_of_order_is_decided_in_this_method": false}, "notes_on_the_results": {"notes": ["Within 1.5 eV of the Fermi level the density of states, per eV and atom and averaged over about 0.1 eV, is highest (0.59) at −1.10 eV. Within 1.5 eV of the Fermi level it is lowest (0.011) at −0.65 eV.", "The remaining notes are on the crystal's structure and ground state.", "Another structure of this formula, one from the Materials Project in space group P-1, lies 6 meV per atom below the crystal.", "The electrons with a U may settle in several states, and this is the lowest that a search found in this cell.", "The crystal comes out as a metal with its U, which suits insulators: a U favours moments, and an order of charges or orbitals that would open a gap can be missed."]}, "run_times": {"this_property": ["Our DFT code, r²SCAN+U single point with density of states (18 atoms, 294 k-points, 1,690-point k-mesh for the density of states, spin-polarised): 2.7 min on 16 vCPUs (Intel Xeon)."]}}